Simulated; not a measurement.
{"fragment": "H2", "formula": "H2", "covered_by": "Cl*, 8 in the cell, or 7.8 a nm²", "face": "IrAl(110)", "about": "Part of a network of reactions for the thermal atomic layer deposition of IrAl on itself. The slab was cut from the crystal at rev-vdW-DF2's lattice (a = 3.006 Å), and is 6.5 Å thick, with its lowest 50% of atoms held and Al and Ir outermost. In rev-vdW-DF2 it had the lowest surface energy, by only 1 to 3%, of 8 endings of 5 low-index faces that aren't polar, each in its smallest cell, at chemical potentials midway between those of the film's equilibria with its two neighbouring solids. In rev-vdW-DF2's tests of this slab with Cl, CO and an adatom, a finer k-mesh than the energies' moved an energy of adsorption by up to 0.04 eV (2.2%), a wider cell (where the site was the same) by 0.02 eV (1.0%), and more held layers by 0.08 eV (4.1%), where the percentages are of those energies' mean size.", "method": "Plane-wave PAW DFT in our DFT code. rev-vdW-DF2 made the structures and vibrations, from starts that learned potentials proposed, and r²SCAN+rVV10, optB88-vdW and RPBE are single points on those structures. optB88-vdW is close kin to rev-vdW-DF2, so their agreement shows little. RPBE has no dispersion, so it binds large fragments too weakly, to the slab and to each other. A star marks what is adsorbed. Energies are electronic, with no zero-point energy unless they say so. PET-MAD ran with D3 dispersion. The slab is Al32Ir32, with its lowest 32 atoms held, in a cell of 1.02 nm² by 25 Å, with a dipole correction. Its k-mesh is 2×2 shifted for structures and 3×3 for energies, which are extrapolated from a Gaussian smearing of 0.2 eV. Each energy had a search for lower electronic states. rev-vdW-DF2's also tested for a magnet, and the other methods have spin only where it found one. In a bond or a structure the slab's atoms are marked (s) and the layer's (l), and z is from the slab's highest atom under the layer alone. Atoms count as bonded within 1.22 times the sum of their covalent radii plus 0.1 Å, and hollows of different stacking aren't told apart. Wavenumbers are with the slab held still, so by the reduced mass the stretch of a bond to one of its atoms is too low, by up to about half where that atom is much the lighter. The layer is held still too, so the stretch of a heavy atom's bond to one of its light atoms can be several times too low. The layer's copies are spectators, and whatever the equation names is added to them. Every structure has that same count, which stay whole on the slab but are arranged anew, and its energy is taken against the layer alone, as its own search arranged it, which needn't be the lowest way. What is added can squeeze the spectators into the rest of a small cell, which can cost more than on a wide face at this coverage. Only a metal atom that is added, bare or in a complex, may bond to spectators, and not if one of its ligands is their like. Any other bond to one counts as another species, and so as another step. Whether such a layer would form, or last at a process's temperature, isn't tested here.", "the_layer_alone_in_rev-vdW-DF2": {"copies_by_their_bonds": {"Cl to 2 Al and 1 Ir": 8}}, "known_errors": ["Against 9 binding energies of H, O and small molecules on Ru, Rh and Ir, derived from measurements, the mean absolute error was 0.33 eV (29% of the mean size) in rev-vdW-DF2, 0.49 (43%) in r²SCAN+rVV10, 0.33 (29%) in optB88-vdW and 0.29 (25%) in RPBE. In rev-vdW-DF2, all of them were too strong. RPBE's error is mostly that of NH₃ and two alkanes, which it binds too weakly or not at all. In rev-vdW-DF2, 7 differences between them of over 0.2 eV (0.61 on average) were 25% off, and 100% had the right sign. So rev-vdW-DF2 missed our pass mark (0.2 eV and 25%, with differences under 50% off and 85% right in sign). Trends between faces are barely tested. No measured case had a halogen, a precursor or a large ligand, or was on Mo or a compound.", "That check is of clean faces. Among spectators only two values were checked, water's binding among O on Ru and CO's barrier to burning among O on Rh (with 0.44 of a layer, against the measured 0.5), and the mean absolute error was 0.18 eV (20% of the mean size) in rev-vdW-DF2, 0.33 (37%) in r²SCAN+rVV10, 0.18 (21%) in optB88-vdW and 0.27 (30%) in RPBE. These are too few for a pass.", "A lower arrangement may exist. A fragment that is no step's reactant has seldom had such a start.", "Of 161 random states and tops on covered faces, a search twice as long from another seed found one lower by over 0.1 eV for 29 (18%), by 1.12 eV at most, and only a higher one for 25. It found one for 1 of the 2 that had none.", "In 14 random cases with no spin in the narrower cells, VASP's r²SCAN+rVV10 gave the saddles' heights over their two ends within 0.008 eV of this program's on average (1.0% of their mean size), and 0.04 eV at worst."], "search": "The learned potential PET-MAD relaxed 56 starts, and then 32 changes to the lowest. The starts brought the free molecule down onto the layer or into a hole in it, or took its poses from the clean face, so a lower form may lie behind a barrier. Some were set aside, as it broke up (3 starts); it left the surface (1 start). Another learned potential relaxed the lowest again. DFT relaxed 4 of the proposed structures.", "reaction": "H2(g) → H2*", "its_energy_eV": {"covered": {"rev-vdW-DF2": -0.05, "r²SCAN+rVV10": -0.04, "optB88-vdW": -0.07, "RPBE": 0.01, "range": "0.08 eV, of values near zero (0.03 eV without RPBE)", "signs": "too near zero to tell"}, "clean": {"rev-vdW-DF2": -0.04, "r²SCAN+rVV10": -0.04, "optB88-vdW": -0.06, "RPBE": 0.01}}, "rise_from_the_clean_face_eV": {"rev-vdW-DF2": -0.01, "r²SCAN+rVV10": 0.01, "optB88-vdW": -0.01, "RPBE": 0.0, "range": "0.02 eV, of values near zero (0.02 eV without RPBE)", "signs": "too near zero to tell"}, "in_rev-vdW-DF2": {"bonded": "it lies clear of the slab", "bonded_on_the_clean_face": "no bond to the slab", "bonds_to_the_slab_Å": "none, and the nearest contact is 4.63 Å", "own_bonds_Å": {"H1–H2": 0.75}, "bader_charge_e": -0.0, "bader_charges_e": {"H1": 0.0, "H2": -0.0}, "work_function_eV": {"the_layer_alone": 5.58, "with_it": 5.58}, "wavenumbers_cm-1": "69 88 108 126 151 4282", "to_the_nearest_spectators_Å": ["H1–Cl(l) 3.12", "H1–Cl(l) 3.39", "H1–Cl(l) 3.74"], "structure_Å": "H1 0.00 0.00 4.24; H2 0.45 -0.28 4.77; Cl(l) -1.68 0.95 1.79; Cl(l) 1.79 -1.51 1.79; Cl(l) 1.84 2.14 1.79"}, "doubts": ["Some of these results are doubtful; see the notes after them."], "notes_on_the_results": {"doubts": ["On PET-MAD 17 of 40 starts of H2* on the clean face broke up, so it may split as it lands. Its state is only the lowest that stayed whole."]}, "run_times": ["a search for a fragment's layers with the learned potential PET-MAD (80 atoms): 2,032 s on 16 vCPUs (AMD EPYC).", "anneals by molecular dynamics, and relaxations with a learned potential, and not DFT (72 atoms): 93 s on one shared H100.", "relaxations with a learned potential, and not DFT, 2 runs (72 to 74 atoms): 1 to 2 s each on one shared H100.", "rev-vdW-DF2 relaxation of a slab in our DFT code, 7 runs (72 to 74 atoms): 51 to 207 s each on 16 vCPUs (AMD EPYC, Intel Xeon).", "rev-vdW-DF2 single point on a slab in our DFT code, with a search for lower electronic states, 4 runs (72 to 74 atoms): 19 to 331 s each on 16 vCPUs (AMD EPYC, Intel Xeon).", "a search for a fragment's poses with the learned potential PET-MAD (66 atoms): 129 s on 16 vCPUs (AMD EPYC).", "a search for a fragment's poses among spectators with the learned potential PET-MAD (74 atoms): 149 s on 16 vCPUs (AMD EPYC).", "r²SCAN+rVV10 single point on a slab in our DFT code, with a search for lower electronic states, 2 runs (72 to 74 atoms): 93 to 133 s each on 16 vCPUs (AMD EPYC).", "optB88-vdW single point on a slab in our DFT code, with a search for lower electronic states, 2 runs (72 to 74 atoms): 41 to 43 s each on 16 vCPUs (AMD EPYC).", "RPBE single point on a slab in our DFT code, with a search for lower electronic states, 2 runs (72 to 74 atoms): 35 to 43 s each on 16 vCPUs (AMD EPYC, Intel Xeon).", "rev-vdW-DF2 force constants of an adsorbate by finite differences in our DFT code (74 atoms): 114 s on 16 vCPUs (AMD EPYC)."]}